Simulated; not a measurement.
{"formula": "NbNi2Pt8", "space_group": "C2/m", "property": "relaxed structure and formation energy", "method": {"name": "r²SCAN", "program": "our DFT code", "known_error": "On magnetic metals in our tests, it missed measured formation enthalpies by 0.08 eV per atom and volumes by 2% on average. Its competing phases and elements may have used any of our builds. Put on one zero, their energies agreed within 0.13 meV per atom in nine of ten, but about one magnetic run in fifty ended in another state."}, "notes": ["A learned potential took the relaxation's first steps, and DFT finished it. No distortion of lower symmetry was looked for, except any that an order of spins or orbitals brings, so the crystal may be unstable against one.", "The values with spin–orbit coupling rest on a further run, with no atom moved and the spins started along c. All the others leave it out. In our tests on six compounds, our DFT code and VASP differed by 0.01 eV per atom on average in the coupling's effect on the formation energy.", "The hull is built from a list of measured and predicted phases of these elements, in the same method. Most of those were relaxed by a learned potential and then loosely by DFT, which in a few left the potential's cell as it was.", "In our tests the cohesive energies of 22 transition metals missed by 0.4 eV per atom on average, and a compound carries its elements' errors in proportion.", "The states at the Fermi level are averaged over about 0.1 eV.", "A label such as Pt1 counts that element's sites, in the structure's order.", "The formation energy is relative to bcc Nb, ferromagnetic fcc Ni and fcc Pt.", "Our list of phases has no other structure of this formula, so none was compared.", "r²SCAN can give a metal moments that are too large, or that the real one lacks, and can choose the wrong order."], "caution": "Some of these results are doubtful; see the notes after them.", "structure": {"cell": {"a": 13.951, "b": 3.921, "c": 6.189, "beta": 106.46}, "sites": [["Nb", "2a", 0, 0, 0], ["Ni", "4i", 0.2772, 0, 0.3661], ["Pt", "4i", 0.0997, 0, 0.4511], ["Pt", "4i", 0.1828, 0, 0.9192], ["Pt", "4i", 0.3621, 0, 0.812], ["Pt", "4i", 0.4526, 0, 0.2747]], "relaxed_in": "r²SCAN", "before_relaxation": {"source": "a calculated one from the Alexandria database", "space_group": "C2/m", "cell": {"a": 14.069, "b": 3.95, "c": 6.233, "beta": 106.51}, "sites": [["Nb", "2a", 0, 0, 0], ["Ni", "4i", 0.2757, 0, 0.369], ["Pt", "4i", 0.0984, 0, 0.4518], ["Pt", "4i", 0.1827, 0, 0.9172], ["Pt", "4i", 0.3617, 0, 0.8116], ["Pt", "4i", 0.4533, 0, 0.2725]]}}, "values": {"formation_energy_eV_per_atom": -0.31, "energy_above_hull_meV_per_atom": 47, "cohesive_energy_eV_per_atom": 5.87, "band_gap_eV": 0.0, "states_at_fermi_level_per_eV_per_atom": 0.95, "unenhanced_sommerfeld_coefficient_mJ_per_K2_per_mol_of_atoms": 2.25, "density_g_per_cm3": 18.11, "volume_Å3_per_atom": 14.76, "magnetic_order": "ferromagnetic", "kind_of_order_is_decided_in_this_method": false, "net_moment_μB_per_formula_unit": 2.82, "formation_energy_with_spin_orbit_eV_per_atom": -0.295, "band_gap_with_spin_orbit_eV": 0.0, "states_at_fermi_level_with_spin_orbit_per_eV_per_atom": 0.97, "dimensions_of_bonding": 3, "is_polar": false, "nearest_neighbours_Å": {"Ni–Pt": 2.64, "Pt–Pt": 2.7, "Nb–Pt": 2.73}, "neighbours": {"Nb": "12 Pt at 2.73 to 2.79 Å [cuboctahedron]", "Ni": "10 Pt at 2.64 to 2.80 Å and 2 Ni at 2.81 Å [cuboctahedron]", "Pt1": "3 Ni (2 at 2.64 and 1 at 2.67 Å), 8 Pt at 2.70 to 3.01 Å and 1 Nb at 2.74 Å [cuboctahedron]", "Pt2": "8 Pt at 2.70 to 2.80 Å, 3 Ni (1 at 2.71 and 2 at 2.80 Å) and 1 Nb at 2.73 Å [cuboctahedron]", "Pt3": "3 Ni (1 at 2.68 and 2 at 2.76 Å), 7 Pt at 2.70 to 2.79 Å and 2 Nb at 2.76 Å [cuboctahedron]", "Pt4": "1 Ni at 2.66 Å, 9 Pt at 2.73 to 2.82 Å and 2 Nb at 2.79 Å [cuboctahedron]"}, "shortest_distances_of_other_pairs_Å": {"Nb–Ni": 3.89, "Nb–Nb": 3.92}, "lowest_mixture_of_other_formulas": [{"formula": "NbPt8", "space_group": "I4/mmm", "share_of_atoms": 0.491, "formation_energy_eV_per_atom": -0.415, "structure_is_by_analogy": true}, {"formula": "NiPt", "space_group": "P4/mmm", "share_of_atoms": 0.364, "formation_energy_eV_per_atom": -0.132, "structure_is_from": "the Materials Project"}, {"formula": "NbPt3", "space_group": "Pmmn", "share_of_atoms": 0.145, "formation_energy_eV_per_atom": -0.724, "structure_is_from": "the Materials Project"}], "energy_above_that_mixture_meV_per_atom": 47}, "notes_on_the_results": {"notes": ["The magnetic order is undecided, since the lowest states are too close to rank with confidence."]}, "run_times": {"relaxation_and_ground_state": ["The learned potential PET-OMat, first guess at the structure, which DFT may not use (11 atoms): 8 s on 4 vCPUs (AMD EPYC).", "Our DFT code, r²SCAN single point, 2 runs (11 atoms): 39 s (72 k-points, spin-polarised) and 55 s (336 k-points, light settings) on 4 vCPUs (Intel Xeon).", "Our DFT code, r²SCAN single point, 20 runs (spin-polarised): from 12 s (11 atoms, 288 k-points, light settings) to 2.6 min (22 atoms, 320 k-points) on 16 vCPUs, summing to 16 min.", "Our DFT code, r²SCAN relaxation, 2 runs (spin-polarised): 36 s (11 atoms, 240 k-points, 5 steps) and 96 s (22 atoms, 320 k-points, 4 steps) on 16 vCPUs.", "Our DFT code, r²SCAN single point with band energies (11 atoms, 640 k-points, bands at 404 k-points, spin-polarised): 50 s on 16 vCPUs (AMD EPYC).", "Our DFT code, r²SCAN single point with density of states (11 atoms, 135 k-points, 1,080-point k-mesh for the density of states, spin-polarised): 16 s on 16 vCPUs (AMD EPYC).", "Our DFT code, r²SCAN+SOC single point with density of states (11 atoms, 135 k-points, 1,080-point k-mesh for the density of states): 81 s on 16 vCPUs (AMD EPYC).", "Together these used 5.5 vCPU-hours."]}}